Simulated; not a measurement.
{"formula": "K2SnBr6", "space_group": "P4/mnc", "property": "electric field gradients and quadrupole couplings", "method": {"name": "r²SCAN+rVV10", "program": "dft", "known_error": "In our tests on 74 crystals, 83 quadrupole couplings of various elements lay typically 10% from the measured ones, and within 25% four times in five, though small ones can be far off."}, "notes": ["The gradients are for atoms at rest. Vzz is the tensor's principal value of largest size. A coupling is the size of eQVzz/h, for the isotope's tabulated quadrupole moment Q (Stone, IAEA, INDC(NDS)-0833, 2021). A site's number counts its element's sites in the structure's order.", "Spin–orbit coupling is left out, which can move the gradients at and beside Sn. In our tests it moved some heavy elements' by next to nothing, and Bi's in Bi₂Se₃ by over half.", "The remaining notes are on the crystal's structure and ground state.", "The gap of a halide in r²SCAN+rVV10 is typically 25 to 35% too narrow, by our tests."], "values": {"sites": {"K": {"Vzz_1e21_V_per_m2": 1.13, "asymmetry": 0.36, "isotope": "39K", "quadrupole_coupling_size_MHz": 1.65, "highest_NQR_line_MHz": 0.84}, "Sn": {"Vzz_1e21_V_per_m2": 1.98, "asymmetry": 0.0}, "Br1": {"Vzz_1e21_V_per_m2": 32.7, "asymmetry": 0.0, "Vzz_axis": "along c (towards a neighbouring Sn)", "isotope": "79Br", "quadrupole_coupling_size_MHz": 244, "highest_NQR_line_MHz": 122}, "Br2": {"Vzz_1e21_V_per_m2": 36.4, "asymmetry": 0.09, "Vzz_axis": "at right angles to c (towards a neighbouring Sn)", "isotope": "79Br", "quadrupole_coupling_size_MHz": 271, "highest_NQR_line_MHz": 136}}}, "structure": {"cell": {"a": 7.227, "c": 10.944}, "sites": [["K", "4d", 0, 0.5, 0.25], ["Sn", "2a", 0, 0, 0], ["Br", "4e", 0, 0, 0.2406], ["Br", "8h", 0.1988, 0.3016, 0]], "relaxed_in": "r²SCAN+rVV10", "starting_structure": "a calculated one from the Open Quantum Materials Database"}, "ground_state": {"method": "r²SCAN+rVV10", "program": "dft", "energy_above_hull_meV_per_atom": 0, "magnetic_order": "none"}, "notes_on_the_results": {"notes": ["By Löwdin's projections, Br1's p orbital along the axis of Vzz holds 1.59 electrons, and the two across it 1.94 each on average; Br2's p orbital along the axis of Vzz holds 1.57 electrons, and the two across it 1.94 each on average. These counts move charge from anions to cations, so they compare only between sites with like neighbours, and to about 0.03 electron. In our tests such counts followed large changes of a gradient, but not always those of about 10%."]}, "run_times": {"this_property": ["r²SCAN+rVV10 single point with electric field gradients (18 atoms, 64 k-points): 29 s on 4 vCPUs (AMD EPYC).", "r²SCAN+rVV10 single point (18 atoms, 64 k-points): 23 s on 4 vCPUs (AMD EPYC).", "Together these used 3.5 vCPU-minutes."]}}